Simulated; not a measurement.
{"formula": "Cs2CuBr7", "space_group": "I4/mmm", "property": "electric field gradients and quadrupole couplings", "method": {"name": "r²SCAN+rVV10", "program": "dft", "known_error": "In our tests on 74 crystals, 83 quadrupole couplings of various elements lay typically 10% from the measured ones, and within 25% four times in five, though small ones can be far off."}, "notes": ["The gradients are for atoms at rest. Vzz is the tensor's principal value of largest size. A coupling is the size of eQVzz/h, for the isotope's tabulated quadrupole moment Q (Stone, IAEA, INDC(NDS)-0833, 2021). A site's number counts its element's sites in the structure's order.", "The remaining notes are on the crystal's structure and ground state.", "r²SCAN+rVV10 puts Cu's and Ag's filled d levels too high, so such a compound's gap is typically 1 to 2 eV too narrow, and can close."], "structure": {"cell": {"a": 7.82, "c": 11.05}, "sites": [["Cs", "4d", 0, 0.5, 0.25], ["Cu", "2a", 0, 0, 0], ["Br", "2b", 0, 0, 0.5], ["Br", "4e", 0, 0, 0.2697], ["Br", "8h", 0.2118, 0.2118, 0]], "relaxed_in": "r²SCAN+rVV10", "starting_structure": "a calculated one from the Alexandria database"}, "values": {"sites": {"Cs": {"Vzz_1e21_V_per_m2": -0.15, "asymmetry": 0.0, "isotope": "133Cs", "quadrupole_coupling_size_MHz": 0.012, "highest_NQR_line_MHz": 0.003}, "Cu": {"Vzz_1e21_V_per_m2": -8.51, "asymmetry": 0.0, "Vzz_axis": "along c", "isotope": "63Cu", "quadrupole_coupling_size_MHz": 45.2, "highest_NQR_line_MHz": 22.6}, "Br1": {"Vzz_1e21_V_per_m2": 92.9, "asymmetry": 0.0, "isotope": "79Br", "quadrupole_coupling_size_MHz": 693, "highest_NQR_line_MHz": 347}, "Br2": {"Vzz_1e21_V_per_m2": 54.1, "asymmetry": 0.0, "isotope": "79Br", "quadrupole_coupling_size_MHz": 404, "highest_NQR_line_MHz": 202}, "Br3": {"Vzz_1e21_V_per_m2": 50.0, "asymmetry": 0.16, "isotope": "79Br", "quadrupole_coupling_size_MHz": 373, "highest_NQR_line_MHz": 187}}}, "ground_state": {"method": "r²SCAN+rVV10", "program": "dft", "energy_above_hull_meV_per_atom": 11, "magnetic_order": "none"}, "notes_on_the_results": {"notes": ["By Löwdin's projections, Cu's d orbitals hold 9.48 electrons, and dxy + dx²−y² − (dxz + dyz)/2 − dz² is −0.41, with z along the axis of Vzz. These counts move charge from anions to cations, so they compare only between sites with like neighbours, and to about 0.03 electron. A positive imbalance makes Vzz more positive, but uneven p orbitals, which aren't counted, often outweigh it."]}, "run_times": {"this_property": ["r²SCAN+rVV10 single point with electric field gradients (10 atoms, 5×5×5 k-mesh): 19 s on 4 vCPUs (Intel Xeon).", "r²SCAN+rVV10 single point (10 atoms, 5×5×5 k-mesh): 20 s on 4 vCPUs (Intel Xeon).", "Together these used 2.6 vCPU-minutes."]}}